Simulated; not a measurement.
{"formula": "Co4B6O13", "space_group": "I-43m", "property": "magnetic ground state among collinear orders", "method": {"name": "r²SCAN+U (U = 2.3 eV on Co)", "program": "dft", "known_error": "On oxides and halides with a U in our tests, it told rightly whether a magnet has a net moment or is an antiferromagnet in 158 of 184, missed measured ordered moments by 0.3 μB on average, and gave an order to 10 of 11 that really have none."}, "notes": ["The moments are spins alone, and a site's is that within a sphere whose radius is about 0.4 of its atom's shortest bond.", "A label such as O2 counts that element's sites, in the structure's order.", "In our tests on oxides, the gap in r²SCAN with a U missed measured ones by 0.5 eV on average, and was about as often too wide as too narrow."], "caution": "Some of these results are doubtful; see the notes after them.", "values": {"magnetic_order": "antiferromagnetic", "kind_of_order_is_decided_in_this_method": true, "net_moment_μB_per_formula_unit": 0.0, "site_moments_μB": {"Co": [2.52, -2.52], "O2": [0.03, -0.03]}, "list_of_orders": [{"order": "spins opposed in 2/3 of the Co–Co pairs at 3.25 Å and 1/3 at 4.26 Å", "energy_meV_per_magnetic_atom": -12.8}, {"order": "the ground state's order (spins opposed in 2/3 of the Co–Co pairs at 3.25 Å and 2/3 at 4.26 Å)", "energy_meV_per_magnetic_atom": -12.7}, {"order": "spins opposed in 2/3 of the Co–Co pairs at 3.25 Å and half at 4.26 Å", "energy_meV_per_magnetic_atom": -12.6}, {"order": "spins opposed in half of the Co–Co pairs at 3.25 Å and half at 4.26 Å", "energy_meV_per_magnetic_atom": -9.5}, {"order": "parallel spins", "energy_meV_per_magnetic_atom": 0}]}, "structure": {"cell": {"a": 7.488}, "sites": [["Co", "8c", 0.1536, 0.1536, 0.1536], ["B", "12d", 0.25, 0.5, 0], ["O", "2a", 0, 0, 0], ["O", "24g", 0.1408, 0.1408, 0.4171]], "relaxed_in": "r²SCAN+U (U = 2.3 eV on Co)", "starting_structure": "a measured one from the Crystallography Open Database"}, "measured": ["Measurements find no magnetic order, down to 0.4 K, by heat capacity, on a single crystal (Hagiwara et al., arXiv:0907.1460, 2009)."], "ground_state": {"method": "r²SCAN+U", "program": "dft", "energy_above_hull_meV_per_atom": 0}, "notes_on_the_results": {"notes": ["By their coarse meshes of k-points, the list's energies can be several meV off.", "Spins are opposed in 2/3 of the Co–Co pairs at 3.25 Å and in 2/3 at 4.26 Å. The spins form alternating (100) layers, 1.4 to 2.3 Å apart.", "This is the lowest state found from eight collinear starts. The list's distances and energies, per Co, are from rougher runs with fewer k-points, on the structure relaxed from parallel spins. With the full k-points, and relaxed only where that promised a gain, this state lies 12.7 meV per Co below parallel spins. The order that is lowest in the list has no final run to set against this one, so the pattern of the opposed spins is in doubt. The list leaves out further states, from −0.4 up.", "The electrons with a U may settle in several states, and this is the lowest that a search found in this cell."]}}